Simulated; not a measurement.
{"formula": "LaPtI", "space_group": "P-3m1", "property": "spin–orbit splittings at the band edges", "method": {"name": "r²SCAN with spin–orbit coupling", "program": "dft", "known_error": "In our tests on 11 semiconductors with no atom heavier than tellurium, r²SCAN's split-off energies were typically 5% under the measured ones (in Carrier and Wei, arXiv:cond-mat/0403409), while its gaps are usually too narrow, and its spin splittings have had only one test against measurement (Sakano et al., arXiv:1205.3005)."}, "notes": ["The bands, and so the gap, were made self-consistent with spin–orbit coupling, with no atom moved.", "The crystal has an inversion, which with time reversal keeps every level twofold, so no band's spins are split.", "Coordinates of k are in the reciprocal axes of the conventional cell.", "The remaining notes are on the crystal's structure and ground state.", "In our tests on compounds of Rh, Ir, Pd, Pt or Au with oxygen or a halogen, the gap in r²SCAN+rVV10 was typically 30 to 50% narrower than HSE06's, which may itself be too wide."], "structure": {"cell": {"a": 4.39, "c": 11.638}, "sites": [["La", "2c", 0, 0, 0.1702], ["Pt", "2d", "1/3", "2/3", 0.0387], ["I", "2d", "1/3", "2/3", 0.6447]], "relaxed_in": "r²SCAN+rVV10", "starting_structure": "a calculated one from the Alexandria database"}, "values": {"r²SCAN_gap_without_the_coupling_eV": 1.24, "r²SCAN_gap_with_the_coupling_eV": 1.14, "valence_top_at": "Γ", "conduction_bottom_at": "near k = (0, 0.35, 0.25)", "valence_spin_splitting_meV": 0, "valence_spin_splitting_coefficient_α_eV_Å": 0, "conduction_spin_splitting_meV": 0, "conduction_spin_splitting_coefficient_α_eV_Å": 0}, "ground_state": {"method": "r²SCAN+rVV10", "program": "dft", "energy_above_hull_meV_per_atom": 0, "magnetic_order": "none"}, "notes_on_the_results": {"notes": ["Without the coupling, neither edge is a threefold level that lies clear of the other bands, so no split-off energy is given."]}, "run_times": {"this_property": ["r²SCAN single point, 2 runs (6 atoms): 5 s (54 k-points) and 8 s (243 k-points) on 4 vCPUs (AMD EPYC).", "r²SCAN single point with band energies, 3 runs (6 atoms, 54 k-points): from 6 s (bands at 15 k-points) to 10 s (bands at 58 k-points) on 4 vCPUs (AMD EPYC), summing to 25 s.", "r²SCAN+SOC single point with band energies (6 atoms, 54 k-points, with a search for the band edges over many further k-points): 8 s on 16 vCPUs (AMD EPYC).", "Together these used 4.7 vCPU-minutes."]}}